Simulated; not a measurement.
{"formula": "Sr3Fe3NbSi2O14", "space_group": "P321", "property": "vacancy", "of": {"defect": "Fe vacancy", "charge": 0}, "method": {"name": "r²SCAN+U (U = 2.5 eV on Fe) supercell, relaxed in a fixed cell", "program": "dft", "known_error": ""}, "notes": ["Only the neutral defect was calculated, though in a crystal with a gap a charged one may cost less.", "The remaining notes are on the crystal's structure and ground state.", "In our tests on oxides, the gap in r²SCAN with a U missed measured ones by 0.5 eV on average, and was about as often too wide as too narrow.", "r²SCAN+U can choose the wrong magnetic order, or give one to a crystal that really has none."], "caution": "The crystal's structure or ground state is in some doubt; see the notes after the results.", "structure": {"cell": {"a": 8.321, "c": 5.141}, "sites": [["Sr", "3e", 0.4302, 0, 0], ["Fe", "3f", 0.7519, 0, 0.5], ["Nb", "1a", 0, 0, 0], ["Si", "2d", "1/3", "2/3", 0.4605], ["O", "2d", "1/3", "2/3", 0.7718], ["O", "6g", 0.0842, 0.2188, 0.7689], ["O", "6g", 0.1669, 0.6923, 0.3289]], "relaxed_in": "r²SCAN+U (U = 2.5 eV on Fe)", "starting_structure": "a calculated one from the Materials Cloud three-dimensional crystals database, as copied in the data set Massive Atomic Diversity"}, "values": {"formation_energy_with_its_atom_put_in_its_element_eV": null, "element_as": null, "change_of_net_moment_muB": null}, "ground_state": {"method": "r²SCAN+U", "program": "dft", "energy_above_hull_meV_per_atom": 13, "magnetic_order": "ferrimagnetic", "kind_of_order_is_decided_in_this_method": false}, "notes_on_the_results": {"notes": ["Its energy isn't settled. Of the 101 atoms over 5.0 Å away, it moves 9 by more than the 0.5 Å that is allowed. The largest such move is O's 0.77 Å, so the supercell may be too small for it, or the crystal unstable. In a supercell of 138 atoms that repeats every 10.3 Å, the calculation gave 7.40 eV for the vacancy on Fe, against Fe's fitted energy. The cell's net moment changed by −4.00 μB. A lone vacancy's energy in this crystal may be very different, so nothing here counts as a value. A learned potential (PET-OMat) finds the crystal itself ready to distort, which may be its own error, so DFT started from the undistorted crystal. There was no general search for other minima, and one may be lower. Four further starting structures for DFT, on one of the sites, had a new bond between two of the vacancy's anions, or one anion moved into the empty site. One of the second kind gave the lowest form. Such a starting structure might lower another site too.", "The remaining notes are on the crystal's structure and ground state.", "The magnetic order is undecided, since most of the net moment is that of Fe spins, alone or in chains or layers, on which the other spins' couplings largely cancel, and no order was obtained that differs only in that these alternate.", "A non-collinear magnetic order, of which none was calculated, is likely to be lower.", "In its magnetic order, a distortion shifts atoms by up to 0.02 Å, which is averaged out in the structure that is given."]}, "run_times": {"this_property": ["The learned potential PET-OMat, relaxations of a supercell with a vacancy (137 atoms, 2 defect positions): 4.0 min on 16 vCPUs (AMD EPYC).", "r²SCAN+U relaxation in a fixed cell, 21 runs (6 k-points, spin-polarised): from 7.7 min (137 atoms, 15 steps) to 38 min (137 atoms, 37 steps) on 16 vCPUs, summing to 6.5 h.", "r²SCAN+U single point (23 atoms, 36 k-points, spin-polarised): 46 s on 4 vCPUs (Intel Xeon).", "r²SCAN+U single point, 3 runs (spin-polarised): from 33 s (23 atoms, 72 k-points) to 5.8 min (137 atoms, 12 k-points) on 16 vCPUs, summing to 8.9 min.", "Together these used 108 vCPU-hours.", "Its runs, timed or not, include those on the perfect crystal, but not any shared ones behind its element's energy."]}}